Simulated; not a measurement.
{"defect": "a dangling bond on Si, backed by three Si", "passivant": "SH", "place": "0.6 Å into the Si from interface 1, the upper (001) face of Si under HfO₂", "stack": "HfO₂ on Si(001)", "series": ["one dangling bond's passivants (at H111, a dangling bond on Si, backed by three Si) in a stack of HfO₂ on Si(001), by the passivant", "SH on the dangling bonds in a stack of HfO₂ on Si(001)"], "model": "The clean cell has 237 atoms and is 10.9 × 10.9 Å in the plane. It repeats 17 Å of Si and 14 Å of amorphous HfO₂, with no vacuum. The cell is a periodic stack of 17 Å of Si(001), at its own r²SCAN lattice in the plane, and 14 Å of amorphous HfO₂, of about 10.0 g/cm³. The channel's two faces have 24 Si–O and 4 Si–H bonds, and 2 Si–Si between their own atoms. The film has just enough oxygen to close every shell. The learned potentials NEP89 and PET-MAD melted the film and cooled it over about 160 ps, with restraints that kept the faces' chosen bonds, the layers and a small dipole, and kept it from crystallising. It was chosen from several such quenches for a clean gap and a weak field in the channel, in r²SCAN. r²SCAN made and undid 24 defects in it, to let it settle, and relaxed its atoms and its period. A real interface has many local structures, and this is only one model.", "method": "Plane-wave PAW DFT in our DFT code, with waves that fade out about a cutoff of 510 eV and end at 561, the one k-point (¼, ¼, ¼) and 0.01 eV of Gaussian smearing. The meta-GGA r²SCAN and the screened hybrid HSE06 each relaxed all the atoms, at a fixed lattice. The learned potential PET-MAD, which knows no charge, relaxed 12 starts of the bare defect and 50 with the passivant, and proposed their forms. Rough neutral single points, and then the relaxed states' orbitals, suggested which charges could be stable with the Fermi level between about -1.6 and 2.7 eV on HSE06's scale below. No charge past ±4 was tried, nor past ±2 in a cell that differs from the clean one only by an O atom or an added H. r²SCAN relaxed the likeliest forms, and any that were built by rule, with the charge +1, 0 or −1 when bare and 0 with the passivant. In each charge that the passivated one held, it also relaxed any new form among the lowest two that another learned potential found from those forms and 32 or more distortions. For the passivated defect that search had two rounds, whose starts and forms are counted together, repeats included. The second had more and other distortions, and handed up to twice as many forms to r²SCAN. HSE06 relaxed the lowest of them, and further starts. Each charge's lowest state was then solved again with a free spin and a search for lower electronic states. A charge counts only if it stays at the defect, and its periodic images are removed by this study's own solution of Komsa and Pasquarello's model for layered dielectrics. The single points are only of the charges that HSE06 holds. So small a cell can't show a shallow level. A layer's band edges are calculated apart, in the same functional on a k-mesh, and lined up by the potential at its inner atoms. They are the bulk material's, and lack a thin layer's confinement, though a monolayer's are those of the lone sheet. A crystal's have r²SCAN's shift from spin–orbit coupling, which nothing else has, and a glass's lie in the tails of its bands. No energy has vibrations or temperature.", "known_errors": "Against 10 measured activation energies of H₂'s reaction with dangling bonds and of the H's loss, with zero-point terms, HSE06 was 0.35 eV off on average (16% of their size). That missed our marks, but beat predicting no change between like cases. The others' mean misses were: HISS 0.36 eV (17%), r²SCAN 0.39 eV (18%). At the Si and Ge of a channel, its barriers counted from H₂ in the gas were on average 0.33 eV too low (21%), and its energies to free an H atom 0.48 eV too high (18%). Some of the measured barriers count from H₂ dissolved in the oxide, which could move that first error by 0.1 eV (6%) either way. Those are all in Si, SiGe, SiC or SiO₂, and no other material's, passivant's or step's energy was checked. r²SCAN's anharmonic X–H stretches were on average 2.6% from 12 measured ones, some of them on free surfaces. That failed our check, as it did no better between like cases than predicting no change. Against 10 measured levels of dangling bonds at Si and SiC under SiO₂, HSE06 was 0.58 eV off on average (28% of the gap). That failed our check, as it did no better between like cases than predicting no change. On Si its +1/0 levels were on average 0.31 eV too low (28%), and its 0/−1 levels 0.13 eV too high (12%). On SiC those of a C adatom over a second-layer C, which may not be the measured centre, were 2.01 eV too high (62%). Against 46 measured levels of main-group defects in bulk crystals, placed in the middle of such stacks' channels, HSE06 gave a value for 43, and was 0.13 eV off on average (7% of the gap). That missed our marks, but beat predicting no change between like cases. Against 24 measured levels of transition metals placed likewise, HSE06 was 0.18 eV off on average (13% of the gap). That passed our check. Against 9 measured levels in insulators, which are less surely assigned, HSE06 gave a value for 7, and was 0.54 eV off on average (8% of the insulator's calculated gap), mostly too low. That missed our marks, but beat predicting no change between like cases. Against 36 measured valence offsets at insulators, HSE06 was 0.73 eV off on average (36% of their size), mostly too low. That missed our marks, but beat predicting no change between like cases. HSE06's isotropic hyperfine couplings were a median of 22% from 9 measured ones. That missed our marks, but beat predicting no change between like cases. This stack's HSE06 barrier for holes from Si into amorphous HfO₂, as a mean over its interfaces, is 0.20 eV (8%) under the median of 6 laboratories' measurements, which span 0.6 eV. This stack's HSE06 barrier for electrons from the valence edge of Si into amorphous HfO₂, as a mean over its interfaces, is 0.07 eV (2%) under one laboratory's measurement. A 4×4 k-mesh moved r²SCAN's formation energies of seven defects by up to 0.03 eV (about 1%) in a stack on Si that is 12 Å wide, and a Si vacancy's by 0.18 eV (about 5%) in one of 11 Å. The search for forms had one round unless the method says two, and it can miss a lower one, above all in a glass. After one round, a harder search put some charge over 0.1 eV lower in r²SCAN in 18 of 70 random defects, by 0.55 eV on average (19% of those formation energies) and up to 1.3. After two, a third round did so in 8 of 50 others, by 0.47 eV on average (23% of those formation energies) and up to 1.0. A state with fewer than two unpaired electrons had our DFT code's light search for lower electronic states, and its standard one lowered none of 180 such states. In 139 defects, VASP's r²SCAN levels on the same structures differed by 0.02 eV on average (0.8% of the first layer's HSE06 gap). In 73 cases drawn at random, a wider search from another seed found a passivated form over 0.1 eV lower in r²SCAN for 21, by up to 3.44 eV (74% of its binding energy). In 69 cases, VASP's r²SCAN binding energy on the same structures differed by 0.03 eV on average (0.5%).", "notes": ["The stack was built round an H atom at this site, so a larger passivant may have less room than one that was there as the insulator grew.", "In each charge the search preferred forms in which the passivant stays as a cap on that atom. One with other bonds can be lower.", "Bare: In r²SCAN charge +1 lies 0.39 eV lower, by its relaxation alone, once the defect has moved to a site nearby, which isn't counted here.", "With the passivant: No other charge was run, as no form had an orbital at the defect that could take one in that range. This cell can't show a shallow level.", "With the passivant: The defect may have further levels in its own layer's wider gap, since a charge whose orbital lies in the bands of Si can't be kept on it here.", "With the passivant: In charge 0 it lies 0.7 Å into the amorphous HfO₂ from interface 1, the upper (001) face of Si under HfO₂."], "conventions": "Edges, levels and orbitals count from each functional's own valence edge of Si, where that layer comes nearest to the bare defect. A built-in field makes that edge vary with depth, which moves any energy that changes the charge. A binding energy is what it takes to remove the passivant, and a reaction energy is negative where passivation gives energy off. A solid element has its r²SCAN structure, a dense k-mesh, and no spin unless it's Cr, Mn, Fe, Co or Ni. An energy at an edge or at mid-gap has the Fermi level there in Si, and each defect in its lowest held charge. Atoms keep their numbers in the clean stack, added ones follow those, and z runs across the layers. Each near atom is at its periodic image nearest the defect, so a bond may cross the cell's edge. An IAO charge is an atom's charge in our DFT code's intrinsic atomic orbitals.", "band_edges_eV": {"HSE06": {"Si": {"valence": 0.0, "conduction": 1.13}, "amorphous HfO₂": {"valence": -2.18, "conduction": 3.38}}, "HISS": {"Si": {"valence": 0.0, "conduction": 1.41}, "amorphous HfO₂": {"valence": -2.5, "conduction": 3.86}}, "TASK": {"Si": {"valence": 0.0, "conduction": 1.0}, "amorphous HfO₂": {"valence": -1.91, "conduction": 3.41}}, "r²SCAN": {"Si": {"valence": 0.0, "conduction": 0.76}, "amorphous HfO₂": {"valence": -1.67, "conduction": 2.78}}, "G₀W₀ from HSE06, in the bulk crystal, on HSE06's scale, with no like correction to the defect's levels": {"known_error": "G₀W₀'s edges aren't shown to be better than the hybrids'. It has no vertex terms or vibrations, its gap of Si is 1.41 eV, or 26% over the 1.12 measured at room temperature, and a start from r²SCAN made seven crystals' gaps 6 to 15% narrower.", "Si": {"valence": -0.55, "conduction": 0.86}}}, "binding_energy_eV": {"against a free SH radical": {"with both in charge 0": {"HSE06": 2.13, "HISS": 2.19, "r²SCAN": 2.26}, "at the valence edge": {"HSE06": 2.08, "HISS": 2.01, "r²SCAN": 2.26}, "at mid-gap": {"HSE06": 2.13, "HISS": 2.19, "r²SCAN": 2.26}, "at the conduction edge": {"HSE06": 1.86, "HISS": 1.97, "r²SCAN": 2.13}}}, "reaction_energy_at_mid-gap_eV": {"exchanging atoms with orthorhombic S₈ and H₂ molecules": {"HSE06": -0.78, "HISS": -0.95, "r²SCAN": -0.82}, "from H₂S, giving off 1/2 H₂": {"HSE06": -0.36, "HISS": -0.45, "r²SCAN": -0.54}}, "effect on the gap of Si": {"bare, it has a deep level in the gap; with the passivant, it is neutral across the gap": ["HSE06", "HISS", "r²SCAN"]}, "lowest_held_charges_as_the_Fermi_level_rises_through_that_gap": {"bare": {"HSE06": ["+1", "0", "−1"], "HISS": ["+1", "0", "−1"], "TASK": ["0", "−1"], "r²SCAN": ["0", "−1"]}, "passivated": {"HSE06": ["0"], "HISS": ["0"], "r²SCAN": ["0"]}}, "charge_transition_levels_eV": {"bare": {"+1/0": {"HSE06": 0.05, "HISS": 0.17, "TASK": -0.21, "r²SCAN": -0.2}, "0/−1": {"HSE06": 0.85, "HISS": 1.19, "TASK": 0.73, "r²SCAN": 0.62}}, "passivated": "No deep level was found."}, "agreement_of_the_functionals": {"spread_of_the_binding_energy_at_mid-gap": "0.13 eV, or 6% of HSE06's binding energy", "all_give_the_reaction_with_the_elements_one_sign": true, "all_give_one_effect_on_the_gap": true}, "bare_at_mid-gap_in_HSE06": [{"charge": "0", "net_spin_moment_mu_B": 1, "atoms": [{"atom": "Si100", "bonds_angstrom": {"Si91": 2.335, "Si92": 2.346, "Si99": 2.398}, "bond_angles_degrees": [109.0, 109.1, 112.7], "iao_charge": -0.06, "iao_charge_in_the_clean_stack": 0.05}], "largest_move_of_a_host_atom_angstrom": {"within 5 Å": 0.07, "beyond": 0.04}, "hirshfeld_spins": {"Si100": 0.55}, "hyperfine_couplings_MHz": [{"atom": "Si100", "isotope": "Si-29", "isotropic": -261.6, "principal_values": [-398.8, -193.5, -192.5]}, {"atom": "Si83", "isotope": "Si-29", "isotropic": -50.0, "principal_values": [-55.9, -47.8, -46.2]}, {"atom": "Si84", "isotope": "Si-29", "isotropic": -47.3, "principal_values": [-51.9, -46.0, -44.1]}, {"atom": "Si99", "isotope": "Si-29", "isotropic": -8.1, "principal_values": [-16.4, -4.9, -3.0]}], "localised_orbitals": [{"eV": -0.22, "spin": "up", "filling": 1.0, "share_on_the_near_atoms": 0.42, "largest_shares": {"Si100": 0.2, "Si83": 0.03}}, {"eV": 1.2, "spin": "down", "filling": 0.0, "share_on_the_near_atoms": 0.69, "largest_shares": {"Si100": 0.35, "Si99": 0.05}}], "included_correction_for_periodic_images_eV": 0.0}], "passivated_in_HSE06": [{"charge": "0", "net_spin_moment_mu_B": 0, "atoms": [{"atom": "S238", "bonds_angstrom": {"H239": 1.345, "Si100": 2.152}, "bond_angles_degrees": [92.5], "iao_charge": -0.2}, {"atom": "H239", "bonds_angstrom": {"S238": 1.345}, "iao_charge": 0.1}, {"atom": "Si100", "bonds_angstrom": {"S238": 2.152, "Si91": 2.364, "Si92": 2.369, "Si99": 2.402}, "bond_angles_degrees": [89.3, 110.8, 111.1, 111.6, 112.4, 120.1], "iao_charge": 0.13, "iao_charge_in_the_clean_stack": 0.05}], "new_bonds_angstrom": {"Si100–S238": 2.15, "S238–H239": 1.34}, "largest_move_of_a_host_atom_angstrom": {"within 5 Å": 0.34, "beyond": 0.09}, "included_correction_for_periodic_images_eV": 0.0, "near_atoms_angstrom": {"S238": [0.37, 0.08, 0.74], "H239": [-0.97, 0.04, 0.65], "Si100": [0.6, -0.11, -1.39], "Si99": [-1.05, -1.85, -1.39], "O110": [-1.49, -2.31, 0.09], "Si91": [-0.14, 1.84, -2.51], "O192": [2.77, 0.42, 1.66], "O164": [0.45, 2.9, 1.68], "O157": [-2.02, 1.28, 2.4], "O106": [-2.95, 1.93, -0.73], "Si92": [2.66, -0.86, -2.3], "O210": [0.28, 0.19, 3.73], "Si96": [-2.73, -0.78, -2.61], "Hf146": [-2.03, -2.64, 1.99], "Hf182": [2.07, -0.86, 3.2], "Hf224": [2.46, 2.53, 1.8], "Hf168": [-0.38, 2.12, 3.57], "O195": [-3.53, -1.32, 1.93], "Hf236": [-2.91, 2.76, 1.4], "Si83": [-1.46, 0.6, -4.01], "Si84": [1.39, -2.15, -3.88]}}], "hydrogen's_vibrations_in_r²SCAN": {"charge": "0", "stretches_with_only_that_bond's_atoms_moving_per_cm": [{"bond": "S238–H239", "length_angstrom": 1.349, "with_H": {"harmonic": 2609, "anharmonic_fundamental": 2507}, "with_D": {"harmonic": 1873, "anharmonic_fundamental": 1820}}]}, "higher_forms_with_the_passivant": {"charge 0": {"r²SCAN": [{"eV_higher": 0.04, "net_spin_moment_mu_B": 0, "new_bonds_angstrom": {"Si100–S238": 2.15, "S238–H239": 1.35}}, {"eV_higher": 0.15, "net_spin_moment_mu_B": 0, "new_bonds_angstrom": {"Si100–S238": 2.13, "S238–H239": 1.35}}]}}, "run_times": ["r²SCAN relaxation in our DFT code, 16 runs (236 to 238 atoms): 114 to 507 s each on 16 vCPUs (AMD EPYC, Intel Xeon).", "search of the defect's forms with the learned potential PET-MAD, 3 runs (236 to 238 atoms): 147 to 387 s each on 16 vCPUs (AMD EPYC).", "r²SCAN single point with a search for lower states in our DFT code, 5 runs (236 to 238 atoms): 243 to 712 s each on 16 vCPUs (AMD EPYC, Intel Xeon).", "r²SCAN rough single points on the proposed forms in our DFT code, 5 runs (236 to 238 atoms): 48 to 168 s each on 16 vCPUs (AMD EPYC, AMD EPYC 9R45, Intel Xeon).", "HSE06 relaxation in our DFT code, 2 runs (237 to 238 atoms): 712 to 1,736 s each on 16 vCPUs (AMD EPYC, Intel Xeon).", "HSE06 single point with a search for lower states in our DFT code, 2 runs (237 to 238 atoms): 1,194 to 1,917 s each on 32 vCPUs (AMD EPYC, Intel Xeon).", "HSE06 relaxation in our DFT code, 3 runs (236 atoms): 21 to 43 s each on one H200.", "HSE06 single point with a search for lower states in our DFT code, 3 runs (236 atoms): 56 to 67 s each on one H200.", "HISS single point with a search for lower states in our DFT code, 3 runs (236 atoms): 71 to 94 s each on one H200.", "HISS single point with a search for lower states in our DFT code, 2 runs (237 to 238 atoms): 1,365 to 1,515 s each on 32 vCPUs (AMD EPYC).", "TASK single point with a search for lower states in our DFT code, 4 runs (236 to 237 atoms): 240 to 471 s each on 16 vCPUs (AMD EPYC).", "relaxations with a learned potential, and not DFT, 2 runs (238 atoms): 6 to 10 s each on one shared H100.", "r²SCAN displacements of hydrogen in our DFT code (238 atoms): 405 s on 16 vCPUs (Intel Xeon)."]}